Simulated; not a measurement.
{"formula": "In2VO5", "space_group": "Pna2_1", "property": "lattice thermal conductivity", "of": {"temperature_K": 300}, "method": {"name": "the phonons' Boltzmann equation with three-phonon, four-phonon and isotope scattering but none by spins, and wave-like tunnelling between branches, on forces from r²SCAN+U", "program": "The DFT code, phono3py 4.13 and FourPhonon 1.3, with our own scripts for the force constants", "known_error": "In our test of r²SCAN near 300 K on 44 crystals that are bonded in three dimensions, it lay typically 13% above single crystals' measured values and 50% above polycrystals', and one in ten was off by a factor of 2. None of those was a metal or a magnet, or held hydrogen."}, "notes": ["The conductivity is a mean over directions, for the perfect lattice as it is at 0 K, whether or not that survives to this temperature.", "The force constants were fitted to the forces in 70 randomly displaced supercells, with Born charges found by perturbation theory with PBEsol+U, on the crystal as relaxed in that, with a U of 2.4 eV on V.", "The forces are those of the ferromagnetic state that was calculated, at 0 K. Heat that the spins carry is left out, and so is their scattering of phonons. That scattering would lower the lattice's part, above all where the spins are disordered. In our test at 300 K, MnF₂, MnO and MnTe, and NiO and Fe₂O₃ with a U, came out at 0.7 to 1.4 times their measured conductivities, but Cr₂O₃ at 3.4 times.", "The strongest bonds set the cubic forces' share, which says little of a loosely held atom.", "The carriers' medians are weighted by the heat that each mode carries, and that of the free path needn't be the product of the other two. These medians follow whichever modes still carry the heat, so more scattering can raise them.", "Branches are counted from the lowest at each wavevector.", "The phonons' mesh has 165 wavevectors, and a listed mode's share of the heat is that of all its equivalent wavevectors together. The modes nearest Γ also stand for the longer waves that the mesh misses, so their shares, and those of the lowest frequencies, depend on the mesh.", "Tunnelling between branches is in the conductivity, and is left out of the shares of the heat and of the medians.", "The grains' walls are taken to scatter every phonon. The values by axis within one grain have the bulk crystal's tunnelling.", "An element's sites are numbered in the order in which the structure lists them.", "The heat capacity and the diffusivity too are the vibrations' alone.", "Wavevectors q are in the reciprocal axes of the conventional cell.", "The remaining notes are on the crystal's structure and ground state.", "r²SCAN+U can choose the wrong magnetic order, or give one to a crystal that really has none.", "A U can give moments to a compound with one d electron that really has none, as it does the metal SrVO₃, and VO₂, whose ions really pair.", "With a U, an order of the d orbitals can distort a crystal far more than it really does."], "caution": "The crystal's structure or ground state is in some doubt; see the notes after the results.", "values": {"conductivity_W_per_m_K": 4.9, "conductivity_by_axis_W_per_m_K": {"a": 5.3, "b": 4.1, "c": 5.5}, "isotopically_pure_conductivity_W_per_m_K": 5.0, "conductivity_in_100_nm_grains_W_per_m_K": 3.3, "conductivity_by_axis_within_one_100_nm_grain_W_per_m_K": {"a": 3.3, "b": 2.6, "c": 4.0}, "frequency_below_which_heat_is_carried_in_100_nm_grains_cm-1": {"50%": 75, "90%": 234}, "percent_of_heat_by_the_lowest_three_branches_in_100_nm_grains": 46, "lattice_thermal_diffusivity_mm2_per_s": 1.8, "isochoric_heat_capacity_MJ_per_m3_K": 2.76, "heat_carriers": {"median_free_path_nm": 48, "median_speed_km_per_s": 3.1, "median_lifetime_ps": 12, "percent_of_heat_capacity_that_carries_half_the_heat": 0.4}, "frequency_below_which_heat_is_carried_cm-1": {"50%": 57, "90%": 176}, "percent_of_heat_by_frequency_cm-1": {"0 to 50": 44, "50 to 100": 34, "100 to 150": 10, "150 to 200": 5, "200 to 250": 2, "250 to 300": 1, "300 to 350": 1, "over 350": 5}, "percent_of_heat_by_branch": {"1": 27, "2": 19, "3": 16, "4": 4, "5": 9, "6": 1, "7 to 96": 25}, "modes_that_carry_the_most_heat": [{"branch": 1, "at": "q = (1/5, 0, 0)", "equivalent_wavevectors": 2, "frequency_cm-1": 32, "speed_km_per_s": 3.4, "lifetime_ps": 81, "percent_of_heat": 6.1}, {"branch": 3, "at": "q = (0, 1/3, 0)", "equivalent_wavevectors": 2, "frequency_cm-1": 48, "speed_km_per_s": 6.0, "lifetime_ps": 28, "percent_of_heat": 5.3}, {"branch": 1, "at": "q = (0, 0, 1/11)", "equivalent_wavevectors": 2, "frequency_cm-1": 32, "speed_km_per_s": 3.4, "lifetime_ps": 66, "percent_of_heat": 4.7}, {"branch": 1, "at": "q = (1/5, 1/3, 0)", "equivalent_wavevectors": 4, "frequency_cm-1": 39, "speed_km_per_s": 3.1, "lifetime_ps": 41, "percent_of_heat": 4.1}, {"branch": 3, "at": "q = (1/5, 0, 0)", "equivalent_wavevectors": 2, "frequency_cm-1": 57, "speed_km_per_s": 5.9, "lifetime_ps": 17, "percent_of_heat": 3.7}, {"branch": 5, "at": "q = (1/5, 1/3, 0)", "equivalent_wavevectors": 4, "frequency_cm-1": 75, "speed_km_per_s": 5.6, "lifetime_ps": 10, "percent_of_heat": 3.2}, {"branch": 1, "at": "q = (1/5, 1/3, 1/11)", "equivalent_wavevectors": 8, "frequency_cm-1": 48, "speed_km_per_s": 3.0, "lifetime_ps": 19, "percent_of_heat": 3.1}, {"branch": 2, "at": "q = (1/5, 1/3, 0)", "equivalent_wavevectors": 4, "frequency_cm-1": 42, "speed_km_per_s": 3.3, "lifetime_ps": 24, "percent_of_heat": 2.8}], "heat_capacity_weighted_anharmonic_linewidth_percent_of_frequency": 3.0, "cubic_forces_at_classical_thermal_displacements_percent_of_harmonic": 16, "four_phonon_percent_of_heat_carrying_phonons_scattering": 4, "tunnelling_percent_of_conductivity": 13}, "structure": {"cell": {"a": 7.264, "b": 14.917, "c": 3.458}, "sites": [["In", "4a", 0.1, 0.0836, 0], ["In", "4a", 0.1711, 0.7398, 0.0025], ["V", "4a", 0.1078, 0.423, 0.9766], ["O", "4a", 0.0621, 0.1758, 0.5017], ["O", "4a", 0.0686, 0.4531, 0.4974], ["O", "4a", 0.1269, 0.6499, 0.4986], ["O", "4a", 0.1554, 0.9944, 0.4991], ["O", "4a", 0.2395, 0.3224, 0.0089]], "relaxed_in": "r²SCAN+U (U = 1 eV on V)", "starting_structure": "a measured one from the Crystallography Open Database"}, "ground_state": {"method": "r²SCAN+U", "program": "dft", "energy_above_hull_meV_per_atom": 0, "magnetic_order": "ferromagnetic", "kind_of_order_is_decided_in_this_method": false}, "notes_on_the_results": {"notes": ["The conductivity would be 3% higher without four-phonon scattering, and unchanged in the relaxation-time approximation.", "Our own correction for the longest sound waves, which phono3py's mesh samples poorly, gives 19% of the conductivity.", "Tunnelling isn't calculated again for the mean values without four-phonon scattering, with one isotope of each element and in grains, but is held at 0.66 W/(m K).", "By the fitted force constants, the lowest optical mode at Γ is 72 cm⁻¹, moving the atoms mostly along a, with 74% of its kinetic energy on In (60% on In2 and 14% on In1) and 19% on O; and the lowest mode of the waves that double the cell, at q = (0, 1/2, 0), is 39 cm⁻¹, moving the atoms mostly along a, with 65% of its kinetic energy on In (33% on In1 and 32% on In2), 21% on O and 14% on V. Under 40 cm⁻¹ the fit can be off by tens of cm⁻¹, and can hide a weak instability.", "A separate calculation of its harmonic spectrum, by frozen waves, found no imaginary mode at its own wavevectors.", "The remaining notes are on the crystal's structure and ground state.", "The crystal's relaxation began in space group Pnma with 32 atoms in the primitive cell, and didn't keep that symmetry.", "The magnetic order is undecided, since the lowest states are too close to rank with confidence.", "The gap depends on the order: in r²SCAN+U and on the same k-points, another state, with opposed spins and no net moment, has a gap that is 0.10 eV wider."]}, "run_times": {"this_property": ["Drawing of randomly displaced supercells: 4 s on 4 vCPUs (AMD EPYC).", "r²SCAN+U single point, 74 runs (spin-polarised): from 49 s (96 atoms, 5 k-points) to 16 min (160 atoms, 10 k-points) on 16 vCPUs, summing to 4.2 h.", "PBEsol+U single point, 2 runs (32 atoms, 30 k-points, spin-polarised): 53 to 72 s each on 4 vCPUs (AMD EPYC).", "PBEsol+U single point (32 atoms, 128 k-points, spin-polarised): 43 s on 16 vCPUs (AMD EPYC).", "PBEsol+U search for the lowest filling of the orbitals (32 atoms, 10 k-points, spin-polarised, light settings): 2.4 min on 4 vCPUs (AMD EPYC).", "PBEsol+U relaxation, 2 runs (32 atoms, spin-polarised): 57 s (108 k-points, 2 steps) and 85 s (56 k-points, 9 steps) on 16 vCPUs (AMD EPYC).", "PBEsol+U single point with band energies, 2 runs (32 atoms, 108 k-points, spin-polarised): 49 s (bands at 12 k-points) and 75 s (bands at 102 k-points) on 16 vCPUs (AMD EPYC).", "PBEsol+U DFPT permittivity and Born charges with their ground state, 2 runs (32 atoms, spin-polarised): 9.2 min (72 k-points, 144-point k-mesh for the field's response in a reduced basis) and 62 min (252 k-points, 1,008-point k-mesh for the field's response in a reduced basis) on 32 vCPUs.", "phono3py and FourPhonon, phonon Boltzmann transport with three-phonon scattering and randomly sampled four-phonon processes, after a fit of force constants to given forces (32 atoms, 165 three-phonon q-points): 9.8 min on 16 vCPUs (Intel Xeon).", "Together these used 109 vCPU-hours."]}}